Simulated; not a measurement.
{"formula": "Ta2Ni3Ge", "space_group": "P6_3/mmc", "property": "optical response and colour of a metal", "method": {"name": "r²SCAN", "program": "dft", "known_error": "In our tests on 21 metals, its reflectance near 633 nm missed the measured one by 4 percentage points in the median, but by 19 to 28 in copper, TiN and AuAl₂, and in an earlier test by 38 in VN."}, "notes": ["The spectrum is that of independent particles, without local fields or spin–orbit coupling. The free electrons' damping isn't calculated, but taken as 0.1 eV. The transitions between bands are smeared by 0.1 eV, and their lifetimes, which would smooth peaks and dips, are left out.", "A reflectance is a flat surface's at normal incidence, and the colour is that of its mirror reflection in daylight. They and ε are means over polarisations. The film is free-standing and has that mean ε, and the sunlight is AM1.5G. The sphere is far smaller than the wavelength, and a value for a range is a mean over photon energy.", "These are the figures of the magnetic order that is given, and can change much with that order. The plasma energy and colour can be far off if the moments are false.", "The lowest plasmon is taken as the first energy at which ε₁ rises through zero with an ε₂ under 2, or under 5 if that zero is sharp. The strongest peak of energy loss can lie far higher. Over 8 eV ε₁ often grazes zero, so the plasmon can be many eV wide, and another zero could have counted. Its energy hasn't been tested against measurement.", "The remaining notes are on the crystal's structure and ground state.", "r²SCAN can give a metal moments that are too large, or that the real one lacks, and can choose the wrong order."], "values": {"unscreened_plasma_energy_of_free_electrons_eV": 3.31, "least_unscreened_plasma_energy_over_polarisations_eV": 2.81, "polarisation_of_plasmon_and_onset": "along c", "lowest_plasmon_eV": 20.99, "interband_onset_eV": null, "reflectance_percent": {"450 nm": 52, "550 nm": 54, "633 nm": 55, "650 nm": 55}, "permittivity_at_633_nm": {"ε1": -0.11, "ε2": 22}, "interband_ε2": {"0.5 eV": 59, "0.75 eV": 44, "1 eV": 45, "1.25 eV": 43, "1.5 eV": 36, "2 eV": 22, "3 eV": 17, "5 eV": 9.8}, "plasmonic_quality_−ε1/ε2_at_633_nm": 0.0, "colour_CIELAB": {"L*": 78, "a*": 2, "b*": 1, "C*": 3}, "sunlight_absorbed_by_an_opaque_piece_percent": 41, "daylight_through_a_10_nm_film_percent": 22, "width_of_hyperbolic_range_eV": 0.0, "absorption_of_a_small_sphere_in_water_um2_per_um3": {"400 to 700 nm": 13, "700 to 1350 nm": 3.9}, "mean_interband_ε2_from_800_to_2500_nm": 45}, "structure": {"cell": {"a": 4.871, "c": 7.709}, "sites": [["Ta", "4f", "1/3", "2/3", 0.0633], ["Ni", "6h", 0.8294, 0.6588, 0.25], ["Ge", "2a", 0, 0, 0]], "relaxed_in": "r²SCAN", "starting_structure": "a calculated one from the Materials Project"}, "ground_state": {"method": "r²SCAN", "program": "dft", "energy_above_hull_meV_per_atom": 27, "magnetic_order": "ferromagnetic"}, "notes_on_the_results": {"notes": ["The free electrons' plasma energy is 3.31 eV (2.8 across c and 4.1 along c). The plasmon is given for light polarised along c, where the crystal conducts best. That polarisation's ε₁ first rises through zero at 1.82 eV, but with an ε₂ of 16 that is too damped to count as a plasmon. The lowest zero that is sharp, or has little loss, is the plasmon at 20.99 eV.", "Up to 8 eV, the mean ε₂ of the transitions between bands has a local peak of 60 at 0.5 eV. For light polarised along c, the ε₂ of the transitions between bands is already over 1 at 0.3 eV, the lowest energy that is looked at, so no onset is given. A clear window, in which it stays under 1 just above the plasmon, is looked for only where the plasmon lies under 5 eV.", "At 633 nm, by axis, ε is −2.4 + 26i across c and 4.5 + 16i along c. Depending on the polarisation, it reflects 59% across c and 46% along c, a contrast of 13 points.", "The absorption of a small sphere of it in water has no strong, clear peak between 0.5 and 5 eV, but rises to 51 μm² per μm³ by 5 eV. The sphere's plasmon needs ε₁ near −3.5 and a small ε₂.", "From 0.33 eV to 1.51 eV, ε₁ is negative for one polarisation and positive for another, and that is the widest of several such stretches. But to count as hyperbolic it has to be larger in size than ε₂ in both, and no such range is 0.05 eV wide. Within that stretch it comes nearest at 1.08 eV, where ε is 26 + 45i across c and −21 + 42i along c."]}, "run_times": {"this_property": ["r²SCAN single point with independent-particle optics (12 atoms, 800 k-points, 200 bands, k·p interpolation between the k-points, spin-polarised): 2.9 min on 16 vCPUs (Intel Xeon)."]}}